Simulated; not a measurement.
{"formula": "YNi4P2", "space_group": "R-3m", "property": "Bader charges", "method": {"name": "r²SCAN, with Bader's analysis of the density", "program": "our DFT code", "known_error": "In our tests on over 100 crystals, our DFT code's and VASP's mean charges of an element differed by 0.01 e in the median, and by about 0.3 e at most, in perchlorates, where our DFT code's match a calculation with all the electrons."}, "notes": ["Sites are numbered by element in the order of the structure's list, and are given only where an element's atoms differ by 0.05 e or more.", "A Bader charge is not an oxidation state: in a salt it's usually smaller, and in an alloy it also counts how the atoms share the space.", "Our own script averages the atoms' charges, and gives any maximum of the density on a bond between two like atoms of a non-metal or metalloid to those atoms.", "Electrons between the atoms, as in an electride, count as an atom's unless the density has a maximum there."], "structure": {"cell": {"a": 3.839, "c": 21.679}, "sites": [["Y", "3a", 0, 0, 0], ["Ni", "6c", 0, 0, 0.1421], ["Ni", "6c", 0, 0, 0.4314], ["P", "6c", 0, 0, 0.2456]], "relaxed_in": "r²SCAN", "starting_structure": "a calculated one from the Alexandria database"}, "values": {"mean_charges_e": {"Y": 1.75, "Ni": -0.01, "P": -0.86}, "charges_of_unlike_sites_e": {"Ni1": 0.1, "Ni2": -0.11}, "mean_basin_volumes_Å3": {"Y": 14.5, "Ni": 11.2, "P": 16.5}}, "ground_state": {"method": "r²SCAN", "program": "our DFT code", "energy_above_hull_meV_per_atom": 80, "magnetic_order": "none"}, "repeats": [{"of": "Bader's analysis", "report": ["The program critic2 divided VASP's r²SCAN density of our DFT code's structure among the atoms by Bader's method.", "Bader charges, in e, as each element's mean: Y +1.74, Ni −0.01 and P −0.86.", "Where an element's atoms differ, their charges by site are: Ni1 +0.10 and Ni2 −0.12."]}], "notes_on_the_results": {"notes": ["The remaining notes are on the crystal's structure and ground state.", "Another structure of this formula, one from the Materials Project in space group P4_2/mnm, lies 71 meV per atom below the crystal."]}, "run_times": {"this_property": ["Our DFT code, r²SCAN single point with Bader charges (7 atoms, 1,323 k-points): 26 s on 4 vCPUs (Intel Xeon)."]}}